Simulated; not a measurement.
{"formula": "RbFeMo2O8", "space_group": "P-3m1", "property": "phonon spectrum", "method": {"name": "harmonic phonons by finite displacements in r²SCAN+U", "program": "Our DFT code for the forces and phonopy 4.13 for the interpolation, with our own scripts for the force constants and sums", "known_error": "In our tests of r²SCAN, 11 of 136 crystals with a measured structure had an imaginary mode, and in 7 crystals whose lowest mode was at 20i to 73i cm⁻¹, VASP's lay within 9 cm⁻¹ of it."}, "notes": ["The force constants are from frozen waves at 6 distinct wavevectors, on a superlattice that is at least 11 Å across.", "Its magnetic state has less symmetry than its space group, as has any distortion that comes with it, which can split modes, and where it makes two kinds of one named point, the softer is listed.", "The LO–TO splitting is from Born charges and ε∞ found by perturbation theory in our DFT code with PBEsol+U, on the crystal as relaxed in PBEsol+U, with a U of 3.5 eV on Fe and 4.38 eV on Mo, so the longitudinal modes and the highest frequency are less sure than the rest.", "The zone's boundary is listed only where a wave doubles the cell.", "The dispersion's lines are in the reciprocal axes of the conventional cell, and run from Γ up to the wave that doubles the primitive cell. A point with * is interpolated, which is least sure for the lowest branches, and can make a real mode imaginary. At ζ = 0 the longitudinal modes have their shift for that direction. The moments make some equivalent directions unlike. Each line is only one of those, and its indices don't say which.", "A negative frequency is an imaginary one.", "The remaining notes are on the crystal's structure and ground state.", "In our tests on oxides, the gap in r²SCAN with a U missed measured ones by 0.5 eV on average, and was about as often too wide as too narrow.", "r²SCAN+U can choose the wrong magnetic order, or give one to a crystal that really has none."], "caution": "Some of these results are doubtful; see the notes after them.", "structure": {"cell": {"a": 5.708, "c": 7.472}, "sites": [["Rb", "1a", 0, 0, 0], ["Fe", "1b", 0, 0, 0.5], ["Mo", "2d", "1/3", "2/3", 0.2673], ["O", "2d", "1/3", "2/3", 0.0368], ["O", "6i", 0.1623, 0.8377, 0.3413]], "relaxed_in": "r²SCAN+U (U = 2.5 eV on Fe and 2.7 eV on Mo)", "starting_structure": "a calculated one from the Materials Project"}, "values": {"has_imaginary_modes": true, "most_imaginary_frequency_cm-1": -29, "most_imaginary_at": "Γ", "highest_frequency_cm-1": 990, "optical_frequencies_at_gamma_cm-1": [-29, 57, 57, 63, 63, 110, 129, 144, 144, 149, 149, 156, 233, 233, 263, 297, 297, 337, 339, 347, 347, 362, 364, 366, 366, 774, 774, 800, 801, 883, 953, 972, 984], "frequencies_at_zone_boundary_cm-1": {"A": [-28, -11, -10, 40, 40, 47, 77, 77, 104, 125, 125, 129, 162, 164, 165, 239, 239, 263, 296, 296, 332, 333, 340, 341, 363, 374, 374, 404, 773, 774, 801, 801, 953, 969, 971, 983], "L": [-19, 59, 63, 67, 76, 96, 108, 117, 130, 140, 153, 159, 165, 194, 217, 231, 246, 260, 269, 278, 291, 328, 336, 351, 353, 361, 368, 379, 777, 801, 829, 892, 894, 960, 969, 984], "M": [35, 42, 44, 55, 72, 100, 115, 117, 118, 140, 152, 166, 175, 198, 215, 238, 242, 260, 268, 277, 291, 324, 338, 344, 356, 359, 371, 388, 777, 801, 823, 885, 908, 960, 967, 989]}, "dispersion_cm-1": {"(ζ, 0, 0)": {"ζ = 0": [-29, 0, 0, 0, 57, 57, 63, 65, 110, 129, 144, 146, 149, 149, 156, 233, 263, 280, 297, 329, 337, 339, 347, 347, 362, 364, 367, 369, 774, 774, 801, 883, 943, 953, 972, 984], "ζ = 1/4*": [30, 33, 41, 59, 67, 85, 97, 99, 112, 126, 138, 153, 162, 169, 172, 237, 258, 277, 283, 303, 320, 339, 343, 343, 351, 357, 370, 384, 775, 798, 801, 885, 923, 961, 968, 987], "ζ = 1/2": [35, 42, 44, 55, 72, 100, 115, 117, 118, 141, 152, 166, 176, 197, 214, 238, 242, 261, 268, 277, 293, 324, 338, 344, 353, 359, 371, 388, 777, 801, 823, 885, 908, 960, 967, 990]}, "(ζ, ζ, 0)": {"ζ = 0": [-29, 0, 0, 0, 57, 57, 63, 65, 110, 129, 144, 146, 149, 149, 156, 233, 263, 280, 297, 329, 337, 339, 347, 347, 362, 364, 367, 369, 774, 774, 801, 883, 943, 953, 972, 984], "ζ = 1/3*": [25, 55, 55, 94, 106, 106, 117, 117, 127, 136, 136, 154, 192, 198, 199, 245, 252, 252, 271, 294, 294, 301, 338, 339, 343, 364, 365, 391, 795, 795, 825, 895, 895, 963, 963, 987], "ζ = 1/2": [35, 42, 44, 55, 72, 100, 115, 117, 118, 141, 152, 166, 176, 197, 214, 238, 242, 261, 268, 277, 293, 324, 338, 344, 353, 359, 371, 388, 777, 801, 823, 885, 908, 960, 967, 990]}, "(0, 0, ζ)": {"ζ = 0": [-29, 0, 0, 0, 57, 57, 63, 63, 120, 129, 144, 144, 149, 149, 156, 233, 233, 267, 297, 297, 337, 339, 347, 347, 364, 366, 367, 399, 774, 774, 800, 801, 953, 960, 972, 984], "ζ = 1/4*": [-28, 21, 21, 31, 36, 36, 75, 75, 113, 129, 131, 131, 160, 160, 160, 236, 236, 265, 296, 297, 335, 337, 342, 342, 363, 371, 371, 401, 774, 774, 801, 801, 952, 964, 972, 984], "ζ = 1/2": [-28, -11, -10, 40, 40, 47, 77, 77, 104, 125, 125, 129, 162, 164, 165, 239, 239, 263, 296, 296, 332, 333, 340, 341, 363, 374, 374, 404, 773, 774, 801, 801, 953, 969, 971, 983]}}, "density_of_states": {"bin_width_cm-1": 50, "percent_of_modes": [5, 12, 13, 9, 5, 10, 12, 10, 0, 0, 0, 0, 0, 0, 0, 4, 4, 3, 2, 8], "percent_imaginary": 0.4}, "mean_frequency_cm-1": null, "zero_point_energy_meV_per_atom": null, "vibrational_entropy_J_per_K_mol_atoms": null, "isochoric_heat_capacity_J_per_K_mol_atoms": null}, "ground_state": {"method": "r²SCAN+U", "program": "our DFT code", "energy_above_hull_meV_per_atom": 0, "magnetic_order": "antiferromagnetic", "kind_of_order_is_decided_in_this_method": false}, "notes_on_the_results": {"notes": ["There are imaginary modes at 4 of the 6 wavevectors that were calculated. The lowest calculated mode is 29i cm⁻¹ at Γ. It has 100% of its kinetic energy on O, and moves the atoms mostly perpendicular to c. O moves furthest. So the crystal would distort at 0 K, unless zero-point motion prevents it. Heat can make such a structure stable, which harmonic phonons can't show.", "The optical frequencies at Γ are without the shift of the longitudinal modes, which takes none above the highest.", "The sums over the modes don't count as values, since they need every mode to be real. With every imaginary mode, which is 0.4% of all, taken as a real one of the same size, the sums over the zone give a mean frequency of 357 cm⁻¹, a zero-point energy of 66.4 meV per atom, and at 298 K an entropy of 25.1 and a heat capacity of 19.0 J/(K·mol of atoms). The lowest gap in the spectrum runs from 217 to 231 cm⁻¹.", "The forces are those of its calculated antiferromagnetic order at 0 K.", "The remaining notes are on the crystal's structure and ground state.", "The magnetic order is undecided, since the lowest states are too close to rank with confidence.", "The gap depends on the order: in r²SCAN+U and on the same k-points, another state, with a net moment of 5.0 μB per formula unit, has a gap that is 0.22 eV narrower."]}, "run_times": {"this_property": ["Our DFT code, r²SCAN+U single point, 101 runs (spin-polarised): from 28 s (24 atoms, 64 k-points) to 1.8 min (48 atoms, 32 k-points) on 16 vCPUs (AMD EPYC), summing to 1.7 h.", "Our DFT code, PBEsol+U single point (24 atoms, 24 k-points, spin-polarised): 22 s on 4 vCPUs (AMD EPYC).", "Our DFT code, PBEsol+U relaxation (24 atoms, 24 k-points, spin-polarised, 5 steps): 8 s on 16 vCPUs (AMD EPYC).", "Our DFT code, PBEsol+U single point (24 atoms, 108 k-points, spin-polarised): 10 s on 16 vCPUs (AMD EPYC).", "Our DFT code, PBEsol+U single point with band energies, 2 runs (24 atoms, 108 k-points, spin-polarised): 22 s (bands at 75 k-points) and 27 s (bands at 41 k-points) on 16 vCPUs (AMD EPYC).", "Our DFT code, PBEsol+U DFPT permittivity and Born charges with their ground state (24 atoms, 45 k-points, 96-point k-mesh for the field's response in a reduced basis, spin-polarised): 4.1 min on 16 vCPUs (AMD EPYC).", "phonopy, phonon spectrum and thermal properties from given force constants (12 atoms): 15 s on 4 vCPUs (Intel Xeon).", "phonopy, phonon density of states from given force constants (12 atoms): 7 s on 4 vCPUs (Intel Xeon).", "phonopy, phonon dispersion from given force constants (12 atoms): 1 s on 4 vCPUs (Intel Xeon).", "Together these used 29 vCPU-hours."]}}